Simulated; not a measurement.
{"formula": "Ag8SnSe6", "space_group": "Pmn2_1", "property": "spin–orbit splittings at the band edges", "method": {"name": "r²SCAN with spin–orbit coupling", "program": "dft", "known_error": "In our tests on 11 semiconductors with no atom heavier than tellurium, r²SCAN's split-off energies were typically 5% under the measured ones (in Carrier and Wei, arXiv:cond-mat/0403409), while its gaps are usually too narrow, and its spin splittings have had only one test against measurement (Sakano et al., arXiv:1205.3005)."}, "notes": ["The bands, and so the gap, were made self-consistent with spin–orbit coupling, with no atom moved.", "Coordinates of k are in the reciprocal axes of the conventional cell.", "The remaining notes are on the crystal's structure and ground state.", "r²SCAN puts Cu's and Ag's filled d levels too high, so such a compound's gap is typically 0.6 to 1.1 eV too narrow, and can close."], "caution": "Some of these results are doubtful; see the notes after them.", "values": {"r²SCAN_gap_without_the_coupling_eV": 0.37, "r²SCAN_gap_with_the_coupling_eV": 0.35, "valence_top_at": "near k = (0.17, 0.12, 0)", "conduction_bottom_at": "Γ", "valence_spin_splitting_meV": 71, "valence_spin_splitting_coefficient_α_eV_Å": 0.63, "conduction_spin_splitting_meV": 0, "conduction_spin_splitting_coefficient_α_eV_Å": 0.18}, "measured": ["Measured: band gap 0.8 eV (powder, optical absorption).", "Measured: band gap 0.83 eV (optical absorption edge)."], "structure": {"cell": {"a": 8.057, "b": 7.843, "c": 11.028}, "sites": [["Ag", "2a", 0, 0.1224, 0], ["Ag", "2a", 0, 0.2096, 0.4288], ["Ag", "4b", 0.2181, 0.6663, 0.0978], ["Ag", "4b", 0.212, 0.612, 0.8244], ["Ag", "4b", 0.1921, 0.0338, 0.2226], ["Sn", "2a", 0, 0.7486, 0.475], ["Se", "2a", 0, 0.3128, 0.2031], ["Se", "2a", 0, 0.5007, 0.6225], ["Se", "2a", 0, 0.7915, 0.9561], ["Se", "2a", 0, 1.0051, 0.613], ["Se", "4b", 0.2405, 0.2538, 0.8479]], "relaxed_in": "r²SCAN", "starting_structure": "a measured one from the Crystallography Open Database"}, "ground_state": {"method": "r²SCAN", "program": "dft", "energy_above_hull_meV_per_atom": 0, "magnetic_order": "none"}, "notes_on_the_results": {"notes": ["r²SCAN's gap with the coupling, 0.35 eV, is well under HSE06's with spin–orbit coupling, 0.80, which can make the spin splittings many times too large.", "Without the coupling, neither edge is a threefold level that lies clear of the other bands, so no split-off energy is given.", "Spins at the valence edge: the band's two branches lie 71 meV apart. The edge lies 0.164 Å⁻¹ from Γ, where time reversal makes them meet, and 11 meV higher than the band there. Near Γ they part by 2αk, with a linear coefficient α of 0.63 eV Å along [0 1 0] and next to nothing across it. The edge's offset is partly in a direction with less splitting, and parts the levels only as 0.100 Å⁻¹ would at the largest α. The spins keep mostly to one axis, along [1 0 0]. Their component along it makes up 100% of their squared length, with each direction of k weighted by its splitting squared. Rashba's pattern makes up 55% of the spins' squared length, with the same weights.", "Spins at the conduction edge: the band's two branches lie within 1 meV of each other. Near Γ they part by 2αk, with a linear coefficient α of 0.18 eV Å along [0 1 0] and next to nothing across it. The spins keep mostly to one axis, along [1 0 0]. Their component along it makes up 95% of their squared length, with each direction of k weighted by its splitting squared. Rashba's pattern makes up 71% of the spins' squared length, with the same weights.", "The remaining notes are on the crystal's structure and ground state.", "The crystal's relaxation moved far from the starting structure."]}, "run_times": {"this_property": ["r²SCAN+SOC single point with band energies (30 atoms, 24 k-points, with a search for the band edges over many further k-points): 5.3 min on 16 vCPUs (AMD EPYC)."]}}